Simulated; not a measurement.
{"formula": "RuP2", "space_group": "Pnnm", "property": "relaxed structure and ground state", "method": {"name": "r²SCAN+D3", "program": "dft", "in_general": "The crystal is relaxed with density functional theory in a plane-wave PAW code, using r²SCAN+D3, with spin. That is r²SCAN, a meta-GGA functional, with the D3(BJ) correction for dispersion forces. DFT starts from a learned potential's guess (PET-MAD or PET-OMat) where that lies near the starting structure, and from the starting structure too where the guess goes far. A few collinear magnetic orders are tried wherever a moment survives, and the relaxation keeps the starting symmetry unless such an order lowers it. All this is at 0 K, for perfectly ordered crystals, without zero-point energy, spin–orbit coupling or a Hubbard U. D3 adds an attraction between pairs of atoms, whose strength goes by their elements and their numbers of neighbours. It is used with Becke–Johnson damping and without its three-body term. D4 has one, but its pair terms differ too, since they depend on charges and have other fitted numbers. In the binding between layers, chains or molecules, that difference outweighed the triples in about half of 38 crystals that we compared. For some elements the pairs' strength can change abruptly with the number of neighbours, which put steps of up to 75 meV per atom in the energies of their measured crystals as we scaled the cells. Such steps turned up with Cr, Mn, Fe, Co, Ni, Ge, Mo, Tc, Ru, Pd, In, Sn, W, Re, Tl and Pb, though seldom with some of them."}, "notes": ["The dispersion term of r²SCAN+D3 can change abruptly with an atom's number of neighbours. As we scaled measured crystals' cells, this put steps of up to 7 meV per atom in the energies of some with Ru. We didn't check this crystal or its elements' references for such a step. One could make its cell and energy wrong."], "structure": {"cell": {"a": 5.099, "b": 5.879, "c": 2.878}, "sites": [["Ru", "2a", 0, 0, 0], ["P", "4g", 0.1624, 0.3734, 0]], "relaxed_in": "r²SCAN+D3", "starting_structure": "a measured one from the Crystallography Open Database", "before_relaxation": {"space_group": "Pnnm", "cell": {"a": 5.117, "b": 5.892, "c": 2.871}, "sites": [["Ru", "2a", 0, 0, 0], ["P", "4g", 0.1617, 0.3727, 0]]}}, "values": {"volume_Å3_per_atom": 14.38, "density_g_per_cm3": 6.28, "formation_energy_eV_per_atom": -0.725, "band_gap_eV": 0.62, "least_direct_gap_eV": 1.14, "magnetic_order": "none"}, "measured": ["Measured at an unlisted temperature: a = 5.117 Å, b = 5.892 Å and c = 2.871 Å (Acta Chemica Scandinavica A 31, 253, 1977; COD 9009913). The relaxed volume is 0.3% smaller. In the measured cell, the relaxed fractional coordinates put every atom within 0.01 Å of its measured place."], "notes_on_the_results": {"notes": ["Relaxed RuP₂: space group Pnnm, 6 atoms in the primitive cell, 14.38 Å³ per atom, 6.28 g/cm³", "Neighbours: Ru has 6 P (2 at 2.35 and 4 at 2.36 Å) and 2 Ru at 2.88 Å [RuP₆ octahedron, angles 75 to 105°]. P has 1 P at 2.23 Å and 3 Ru (1 at 2.35 and 2 at 2.36 Å).", "Formation energy: −0.725 eV per atom, from hcp Ru (space group P6_3/mmc) and black P (space group Cmce; measured enthalpies start from red P or else from white P, which lies higher).", "Magnetism: no moments survive from a start with parallel spins.", "Band gap (r²SCAN+D3): 0.62 eV, indirect, from a point near k = (0.49, 0.5, 0.14) to a point near k = (0, 0, 0.22). The least direct gap is 1.14 eV, at a point near k = (0, 0.26, 0.24). Here k is in the reciprocal axes of the conventional cell."]}, "run_times": {"this_calculation": ["r²SCAN+D3 single point, 3 runs (6 atoms): from 6 s (108 k-points, spin-polarised) to 8 s (450 k-points) on 4 vCPUs (Intel Xeon), summing to 22 s.", "r²SCAN+D3 relaxation (6 atoms, 216 k-points, 6 steps): 10 s on 4 vCPUs (Intel Xeon).", "r²SCAN+D3 single point with band energies, 3 runs (6 atoms, 270 k-points): from 7 s (bands at 10 k-points) to 9 s (bands at 258 k-points) on 4 vCPUs (Intel Xeon), summing to 24 s.", "s-dftd3, D3 dispersion energies at several volumes (6 atoms): 1 s on 4 vCPUs (AMD EPYC).", "Together these used 3.8 vCPU-minutes."]}}